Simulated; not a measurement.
{"formula": "SrVO2(SeO3)F", "space_group": "Pbca", "property": "point defect", "of": {"defect": "interstitial O"}, "method": {"name": "r²SCAN supercell at one k-point, searched from several starting structures in PBEsol, corrected for its size, and set against HSE06's band edges", "program": "VASP 6.6.1, with our DFT code for the band edges and the permittivity, and pydefect 0.10.1 for the correction"}, "notes": ["Charges from 0 to −2 were calculated, in a supercell of 144 atoms whose images lie 12.7 Å apart. There, at one mean-value k-point, away from Γ, VASP relaxed twelve defect structures with PBEsol, and then, with r²SCAN, the best at each charge that the defect held. A relaxation stops, often at its first step in the second functional, once it is predicted to gain under 4 meV more in the first or 8 meV in the second, and that gain is counted. One that runs out of steps may have up to 50 meV left. The size correction (after Kumagai and Oba) uses a static permittivity of 7.0 to 12.9 by axis.", "Each charge's spin was chosen at a k-point that splits degenerate levels, and in PBEsol unless another came close there, so a higher one may be the true one. Only its likeliest places were calculated, so a lower one may have been missed. Only the nearest neighbours are listed, so longer bonds may be left out.", "The remaining notes are on the crystal's structure and ground state.", "In our tests on thirteen oxides of pentavalent V, the gap in r²SCAN was from 13% narrower than the measured one to 30% wider, and more often wider."], "caution": "Some of these results are doubtful; see the notes after them.", "structure": {"cell": {"a": 8.033, "b": 12.888, "c": 9.806}, "sites": [["Sr", "8c", 0.136, 0.1792, 0.2341], ["V", "8c", 0.0862, 0.5962, 0.9511], ["Se", "8c", 0.1707, 0.5915, 0.5542], ["O", "8c", 0.0484, 0.0158, 0.373], ["O", "8c", 0.1284, 0.6122, 0.391], ["O", "8c", 0.1363, 0.1545, 0.5692], ["O", "8c", 0.1859, 0.6684, 0.8428], ["O", "8c", 0.2288, 0.0387, 0.0575], ["F", "8c", 0.0982, 0.7011, 0.1061]], "relaxed_in": "r²SCAN", "starting_structure": "a measured one from the Crystallography Open Database"}, "values": {"stable_charges": null, "transition_levels": null, "formation_energy_with_fermi_level_at_valence_band_top_eV": null, "formation_energy_with_fermi_level_in_mid_gap_eV": null}, "ground_state": {"method": "r²SCAN", "program": "our DFT code", "energy_above_hull_meV_per_atom": 0, "magnetic_order": "none"}, "notes_on_the_results": {"notes": ["The band edges are HSE06's, by our DFT code, 4.5 eV apart. Aligned by the mean electrostatic potential, HSE06's valence-band top lies 0.66 eV below r²SCAN's, and its conduction-band bottom 0.56 eV above r²SCAN's, whose gap is 3.27 eV with the supercell's settings. Unless it is said below, a deep level stays put while those edges move, so its depth changes by that edge's shift.", "The defect's levels aren't settled, since at a charge of −2 a run didn't finish or didn't settle.", "The study goes on without counting those runs of the defect, so none of the numbers below is settled. As the Fermi level rises through the gap, the defect's charge goes from 0 to −2. (0/−2) lies 3.47 eV above the valence-band top and 1.02 eV below the conduction-band bottom. It takes more than one electron at once (negative U), and there the charge −1 lies 0.14 eV higher.", "At a charge of −2, it has 2 Se at 1.71 to 2.07 Å. At a charge of 0, it has 1 Se at 1.60 Å.", "Formation energy, not settled: 1.46 eV with the Fermi level in mid-gap (1.46 eV at the valence-band top and −0.57 eV at the conduction-band bottom), under the conditions of growth that favour the defect most, with a chemical potential, counted from the element at 0 K, of −1.10 eV for O, in equilibrium with O₂ gas at 1000 K and 1 bar. Under the conditions that favour it least, it costs 0.16 eV more. Where the energy is below zero, the defect would form until it had moved the Fermi level.", "At a charge of −2 the defect can capture a hole from the valence-band top, which frees 3.33 eV. Its luminescence isn't settled, since its levels aren't, so these numbers are only for information. The atoms then move, by 7.8 amu^½ Å in mass-weighted distance, and give 1.74 eV to phonons, so the emission peaks at 1.59 eV. Of that relaxation, 0.24 eV is the correction for the cell's size, mostly for the ions' polarisation beyond it. The motion and its forces are only those within the cell. By the forces that set off that motion, the phonons' mean energy is 34 meV, and so the Huang–Rhys factor is 52. That makes the band 0.57 eV wide at half its height in the cold, and 0.75 eV at 300 K. The two states' parabolas cross 0.36 eV up, which is the classical barrier to capture without light. Any error in HSE06's gap passes into these energies. This capture is at the level (−1/−2), 3.33 eV above the valence-band top and 1.16 eV below the conduction-band bottom. That isn't among the levels above, since the state at a charge of −1 misses being stable by 0.14 eV where it comes nearest. In that state, with one unpaired electron and 83% of the atoms' spin on three O and one Se, it has 1 Se at 1.65 Å.", "At a charge of −2 at least one starting structure didn't settle, or rearranged the whole cell, and is left out. No run was made at a positive charge, since the search stops where PBEsol shows no level of the defect's own for more holes, so such a state isn't ruled out. Not every starting structure settled in the search for a distortion that traps a hole at a charge of −2, so a lower state at a charge of −1 may have been missed.", "These further numbers aren't settled. At a charge of −1 the search for a trapped hole found one that is bound by 3.31 eV, but its level reached the gap's other edge, where this method can't follow it. The distortion that traps the hole costs 0.54 eV, so that its light would peak at 0.64 eV."], "on_the_method": {"known_error": "This sort of defect wasn't checked systematically, but donors' levels deeper than 0.1 eV were 0.4 eV from measured ones on average, and anion vacancies' 0.6 eV; formation energies were 0.5 eV off for Schottky and Frenkel pairs, nearly all in halides, and a like calculation of neutral oxygen vacancies was 0.8 eV off."}}, "run_times": {"this_property": ["Our DFT code, r²SCAN single point (72 atoms, 12 k-points): 19 s on 16 vCPUs (AMD EPYC).", "Our DFT code, HSE06 single point with band energies (72 atoms, 4 k-points, bands at 1 k-point): 4.0 min on 32 vCPUs (AMD EPYC).", "Our DFT code, r²SCAN single point with band energies (72 atoms, 24 k-points, bands at 4 k-points): 27 s on 16 vCPUs (AMD EPYC).", "Our DFT code, r²SCAN DFPT Γ-point phonons, permittivity and Born charges with their ground state (72 atoms, 12 k-points, further k-points of its own for the field's response): 7.2 min on 16 vCPUs (AMD EPYC).", "pydefect, finite-size charge corrections, 14 runs: 2 to 4 s each on 4 vCPUs (AMD EPYC), summing to 40 s.", "Its runs, timed or not, include those on the perfect crystal, and any on an element, but not those behind its hull of competing phases."]}}